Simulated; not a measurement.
{"formula": "Ca2Pd4Zn5", "space_group": "Fmmm", "property": "orbital make-up of the electronic states", "method": {"name": "r²SCAN, with Löwdin's projections of the states", "program": "our DFT code", "known_error": "In our tests on 61 crystals, our DFT code and VASP agreed within 0.05 eV on a centre and 1 point on a share nine times in ten, but another choice of orbitals often changes a share by 10 to 60% of itself, and typically moves a centre by 0.1 eV, or by 0.3 for an early metal's d and 0.7 for a metal's p."}, "notes": ["Our DFT code projects the states on free atoms' orbitals, made orthogonal by Löwdin's method, and our own script averages over energy, so counts and shares are approximate.", "A shell's centre is the mean energy of the middle 80% of its filled states, over all its element's atoms, and its marks are the means around their 10% and 90% points. Its count includes its share of the bonds, so a formally empty shell has one too.", "In our tests against measurement (in arXiv:1505.05245 and arXiv:2007.11150), r²SCAN put the d states of Zn and Cd 1.6 to 3.2 eV too high.", "Energies are from the Fermi level, and states are counted down to −12 eV, or −17 for Zn 3d. A shell may have gaps between its marks, so its centre is a mean and needn't be a level. Weight in a distant band can pull a mark far out, and the centre too.", "Densities of states are of both spins, and are converged to about 5%, except beside narrow peaks and in dips. Those at the Fermi level are averaged over about 0.1 eV, so beside a steep edge they take in its tail.", "The empty d shell of Ca is projected on for the shares, and not for the counts.", "The d shell of Ca is wide enough to take in part of the neighbours' states, so its weight at the Fermi level can be too high."], "caution": "Some of these results are doubtful; see the notes after them.", "values": {"filled_shells": {"Pd 4d": {"electrons_per_atom": 9.6, "centre_eV": -3.1, "lower_mark_eV": -4.6, "upper_mark_eV": -1.9}, "Zn 3d": {"electrons_per_atom": 10.0, "centre_eV": -7.46, "lower_mark_eV": -7.9, "upper_mark_eV": -7.0}}, "states_at_the_fermi_level_per_eV_per_atom": 0.32, "mean_states_per_eV_per_atom_in_ranges_from_the_fermi_level": {"−1.5 to 0 eV": 0.33, "−0.3 to 0 eV": 0.23, "0 to 0.3 eV": 0.39, "0 to 1.5 eV": 0.39}, "shares_at_the_fermi_level_percent": {"Ca 3d": 20, "Pd 4d": 13, "Zn 3d": 1, "the rest": 66}, "states_at_the_fermi_level_per_eV_per_atom_of_its_element": {"Ca 3d": 0.35, "Pd 4d": 0.11, "Zn 3d": 0.008}}, "structure": {"cell": {"a": 5.353, "b": 9.268, "c": 16.246}, "sites": [["Ca", "8i", 0, 0, 0.3563], ["Pd", "16m", 0, 0.1642, 0.1259], ["Zn", "4a", 0, 0, 0], ["Zn", "8e", 0.25, 0.25, 0], ["Zn", "8f", 0.25, 0.25, 0.25]], "relaxed_in": "r²SCAN", "starting_structure": "a calculated one from the Alexandria database"}, "ground_state": {"method": "r²SCAN", "program": "our DFT code", "energy_above_hull_meV_per_atom": 40, "magnetic_order": "none"}, "notes_on_the_results": {"notes": ["Within 1.5 eV of the Fermi level the density of states, per eV and atom and averaged over about 0.1 eV, is highest (0.51) at +0.90 eV. It stays above half of that from −0.08 to +1.23 eV. Within 1.5 eV of the Fermi level it is lowest (0.22) at −0.20 eV.", "The rest of the states lies in shells that aren't named, such as most elements' outer s, or in no orbital, as between the atoms. At the Fermi level it is so large that the named shells are a poor description. Most metals' empty p shells aren't projected on, so their neighbours' counts and shares take in part of that weight."]}, "run_times": {"this_property": ["Our DFT code, r²SCAN single point with density of states, 2 runs (11 atoms, 8×8×8 k-mesh, 15×15×15 k-mesh for the density of states): 37 to 43 s each on 16 vCPUs (AMD EPYC).", "Of these, the runs added for the analysis of the shells (methods run: r²SCAN) used 9.9 vCPU-minutes.", "Of these, the runs added for the analysis of the Fermi level (methods run: r²SCAN) used 11 vCPU-minutes.", "A calculation may also rest on runs that weren't added for it."]}}